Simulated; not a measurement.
{"formula": "HgCd2Te2Se", "space_group": "Cmc2_1", "property": "point defect", "of": {"defect": "F on Te's site"}, "method": {"name": "r²SCAN+rVV10 supercell at one k-point, searched from several starting structures in PBEsol, corrected for its size, and set against HSE06's band edges", "program": "VASP 6.6.1, with our DFT code for the band edges and the permittivity, and pydefect 0.10.1 for the correction"}, "notes": ["Charges from +1 to −1 were calculated, in a supercell of 48 atoms whose images lie 10.8 Å apart. There, at one mean-value k-point, away from Γ, VASP relaxed twelve defect structures with PBEsol, and then, with r²SCAN+rVV10, the best at each charge that the defect held. A relaxation stops, often at its first step in the second functional, once it is predicted to gain under 4 meV more in the first or 8 meV in the second, and that gain is counted. One that runs out of steps may have up to 50 meV left. The size correction (after Kumagai and Oba) uses a static permittivity of 12.6 to 13.7 by axis.", "F₂ is taken as no richer than at 1000 K and 1 bar, and all else is at 0 K.", "Only the nearest neighbours are listed, so longer bonds may be left out.", "The remaining notes are on the crystal's structure and ground state.", "Without spin–orbit coupling, a narrow gap in r²SCAN+rVV10 of a compound of Sb, Te, Hg or Tl can be too wide as well as too narrow.", "With spin–orbit coupling a gap in r²SCAN+rVV10 is usually too narrow, so it needn't be nearer the real one than the gap without."], "caution": "Some of these results are doubtful; see the notes after them.", "structure": {"cell": {"a": 13.528, "b": 7.801, "c": 7.404}, "sites": [["Hg", "4a", 0, 0.1631, 0], ["Cd", "8b", 0.158, 0.3232, 0.4751], ["Te", "8b", 0.1656, 0.3336, 0.8561], ["Se", "4a", 0, 0.1575, 0.361]], "relaxed_in": "r²SCAN+rVV10", "starting_structure": "a calculated one from the Alexandria database"}, "values": {"host_band_gap_eV": 1.01, "stable_charges": [1, -1], "transition_levels": [{"charges": "+1/-1", "above_valence_band_eV": 0.8, "below_conduction_band_eV": 0.21}], "formation_energy_with_fermi_level_at_valence_band_top_eV": {"+1": 0.68, "-1": 2.27}, "formation_energy_with_fermi_level_in_mid_gap_eV": 1.19, "growth_for_these_energies": {"favours_the_defect": "most", "chemical_potentials_from_elements_at_0_K_eV": {"F": -3.44, "Te": -0.32}, "in_equilibrium_with": ["the phases into which the crystal would decompose, in its place", "elemental Hg", "solid CdTe from the Materials Project", "solid HgTe from the Materials Project", "solid CdF₂ from the Materials Project"]}}, "ground_state": {"method": "r²SCAN+rVV10", "program": "our DFT code", "energy_above_hull_meV_per_atom": 35, "magnetic_order": "none"}, "notes_on_the_results": {"notes": ["Aligned by the mean electrostatic potential, HSE06's valence-band top lies 0.22 eV below r²SCAN+rVV10's, and its conduction-band bottom 0.21 eV above r²SCAN+rVV10's, whose gap is 0.57 eV with the supercell's settings. These values leave out spin–orbit coupling, which narrows the ground state's gap by 0.19 eV. Unless it is said below, a deep level stays put while those edges move, so its depth changes by that edge's shift.", "The level (+1/−1) takes more than one electron at once (negative U), and there the charge 0 lies 0.21 eV higher by a hydrogen-like estimate.", "At a charge of +1, it has 2 Cd at 2.20 Å, where Te had 1 Hg at 2.81 Å and 3 Cd at 2.82 Å (of which 1 Hg is now 4.05 Å away and 1 Cd is now 3.87 Å away), and lies 0.8 Å off the site. At a charge of −1, it has 3 Cd at 2.26 to 2.66 Å, where Te had 1 Hg at 2.81 Å and 3 Cd at 2.82 Å (of which 1 Hg is now 3.02 Å away), and lies 1.2 Å off the site, and one Hg atom has moved 1.2 Å towards the defect's site.", "These energies put the crystal 35 meV per atom above its competing phases of other formulas, so it is taken as level with them, which narrows the chemical potentials' range or fixes them."], "on_the_method": {"known_error": "Twenty donors' levels were 0.15 eV from measured ones on average, but the seven deeper than 0.1 eV were 0.4 off and the worst 1.4; formation energies were 0.5 eV off for Schottky and Frenkel pairs, nearly all in halides, and a like calculation of neutral oxygen vacancies was 0.8 eV off."}}, "run_times": {"this_property": ["Our DFT code, r²SCAN single point, 2 runs (12 atoms): 14 s (3×3×3 k-mesh) and 35 s (5×5×5 k-mesh) on 4 vCPUs (AMD EPYC).", "Our DFT code, r²SCAN single point with band energies (12 atoms, 72 k-points, bands at 76 k-points): 23 s on 16 vCPUs (AMD EPYC).", "Our DFT code, r²SCAN single point with band energies (12 atoms, 72 k-points, bands at 4 k-points): 23 s on 4 vCPUs (AMD EPYC).", "Our DFT code, HSE06 single point (12 atoms, 36 k-points): 2.3 min on 16 vCPUs (AMD EPYC).", "Our DFT code, r²SCAN single point with band energies (12 atoms, 60 k-points, bands at 4 k-points): 24 s on 4 vCPUs (AMD EPYC).", "Our DFT code, r²SCAN DFPT Γ-point phonons, permittivity and Born charges with their ground state (12 atoms, 5×5×5 k-mesh, further k-points of its own for the field's response): 3.7 min on 16 vCPUs (AMD EPYC).", "pydefect, finite-size charge corrections, 10 runs: 2 s each on 4 vCPUs (AMD EPYC), summing to 20 s.", "Its runs, timed or not, include those on the perfect crystal, and any on an element, but not those behind its hull of competing phases."]}}